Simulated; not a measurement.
{"series": "Ni in the voids of amorphous alloys that are about half Co", "what_changes": "the other metal", "about": "These values are gathered from the members' own records, and the series may have further members that aren't given here. A pair of members is compared in the methods that have both. The methods disagree on it if two put it in opposite orders, each by more than any stated margin, and it's otherwise too close to tell if one is within that margin. Signs are counted likewise. A percentage is null where the mean size is within the margin. Agreement between methods doesn't show that they're right.", "quantities": [{"quantity": "the mean solution energy of an extra atom that was put into a void, against its element, in eV", "methods_and_checks": ["Plane-wave PAW DFT, on paths that a learned potential proposed, in cells of 100 to 120 atoms that learned potentials quenched. The other methods are single points on them, and PBEsol's and RPBE's are scaled to their own volumes. This missed its check. In 16 scored cases in glasses of metals alone, the main method's mean barrier was on average 48% from the measured activation energy of diffusion (Hahn et al., 1987; Dörner and Mehrer, 1991; Sharma et al., 1994; Faupel et al., 2003; Rigoni et al., 2024), and too low in all, where our mark was 20%. So these single hops' barriers and rates shouldn't be taken for those of long-range diffusion. Changes between guests in one glass were off by a mean of 0.18 eV, or 65% of their measured size, and 8 of the 8 over 0.3 eV had the right sign. Ag's mean barrier in CuZr was 32% over a doubtful measurement that we had set aside beforehand. No solution energy was checked. Sites differ, so in nitrides and carbides a case's mean solution energy has a standard error of about 0.24 eV (34% of its typical size), and its mean barrier one of 0.23 eV (18%). In other hosts those are 0.16 eV (26%) and 0.18 eV (16%)."], "members": [{"member": "amorphous Co₅₀Zr₅₀"}, {"member": "amorphous Co₅₀Ta₅₀"}, {"member": "amorphous Co₅₅W₄₅"}]}, {"quantity": "the mean barrier of the lowest single hop that was found from where it came to rest, in eV", "methods_and_checks": ["Plane-wave PAW DFT, on paths that a learned potential proposed, in cells of 100 to 120 atoms that learned potentials quenched. The other methods are single points on them, and PBEsol's and RPBE's are scaled to their own volumes. This missed its check. In 16 scored cases in glasses of metals alone, the main method's mean barrier was on average 48% from the measured activation energy of diffusion (Hahn et al., 1987; Dörner and Mehrer, 1991; Sharma et al., 1994; Faupel et al., 2003; Rigoni et al., 2024), and too low in all, where our mark was 20%. So these single hops' barriers and rates shouldn't be taken for those of long-range diffusion. Changes between guests in one glass were off by a mean of 0.18 eV, or 65% of their measured size, and 8 of the 8 over 0.3 eV had the right sign. Ag's mean barrier in CuZr was 32% over a doubtful measurement that we had set aside beforehand. No solution energy was checked. Sites differ, so in nitrides and carbides a case's mean solution energy has a standard error of about 0.24 eV (34% of its typical size), and its mean barrier one of 0.23 eV (18%). In other hosts those are 0.16 eV (26%) and 0.18 eV (16%)."]}, {"quantity": "the mean energy at that hop's top, against the guest's element, in eV", "methods_and_checks": ["Plane-wave PAW DFT, on paths that a learned potential proposed, in cells of 100 to 120 atoms that learned potentials quenched. The other methods are single points on them, and PBEsol's and RPBE's are scaled to their own volumes. This missed its check. In 16 scored cases in glasses of metals alone, the main method's mean barrier was on average 48% from the measured activation energy of diffusion (Hahn et al., 1987; Dörner and Mehrer, 1991; Sharma et al., 1994; Faupel et al., 2003; Rigoni et al., 2024), and too low in all, where our mark was 20%. So these single hops' barriers and rates shouldn't be taken for those of long-range diffusion. Changes between guests in one glass were off by a mean of 0.18 eV, or 65% of their measured size, and 8 of the 8 over 0.3 eV had the right sign. Ag's mean barrier in CuZr was 32% over a doubtful measurement that we had set aside beforehand. No solution energy was checked. Sites differ, so in nitrides and carbides a case's mean solution energy has a standard error of about 0.24 eV (34% of its typical size), and its mean barrier one of 0.23 eV (18%). In other hosts those are 0.16 eV (26%) and 0.18 eV (16%)."]}]}